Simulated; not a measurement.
{"formula": "Sr2AuZn4Al3", "space_group": "P-4m2", "property": "plasma frequency and Fermi velocity", "method": {"name": "r²SCAN", "program": "The DFT code and BoltzTraP2 26.3.1", "known_error": "In our tests on 28 metals, its plasma frequencies missed the measured ones by 13% in the median and were mostly too high, most of all in the magnets Fe and FeSn, at 1.7 and 2.6 times the measured."}, "notes": ["BoltzTraP2 interpolated the bands from 654 irreducible k-points. The sums over the Fermi surface are at 300 K, without spin–orbit coupling. The plasma frequency is Drude's, unscreened. All electrons are taken to have one mean free path λ, which isn't calculated. Correlations that make electrons heavier are left out."], "values": {"plasma_frequency_eV": 5.29, "rms_fermi_velocity_1e5_m_per_s": 6.68, "resistivity_times_mean_free_path_1e-16_ohm_m2": 13.2, "lowest_plasma_frequency_eV": 4.4, "highest_plasma_frequency_eV": 5.69, "resistivity_times_mean_free_path_along_best_axis_1e-16_ohm_m2": 11.4, "resistivity_times_mean_free_path_along_worst_axis_1e-16_ohm_m2": 19.7}, "structure": {"cell": {"a": 4.408, "c": 10.722}, "sites": [["Sr", "2g", 0, 0.5, 0.2502], ["Au", "1a", 0, 0, 0], ["Zn", "1c", 0.5, 0.5, 0.5], ["Zn", "1d", 0, 0, 0.5], ["Zn", "2g", 0, 0.5, 0.8677], ["Al", "1b", 0.5, 0.5, 0], ["Al", "2g", 0, 0.5, 0.6273]], "relaxed_in": "r²SCAN", "starting_structure": "a calculated one from the Alexandria database"}, "ground_state": {"method": "r²SCAN", "program": "dft", "energy_above_hull_meV_per_atom": 83, "magnetic_order": "none"}, "notes_on_the_results": {"notes": ["The plasma frequency is 5.69 eV in the ab plane and 4.40 along c, with a root mean square of 5.29. On their own k-mesh, these sums have 0.50 states per eV and atom at the Fermi level.", "The resistivity times λ is 11.4 × 10⁻¹⁶ Ω m² in the ab plane and 19.7 along c, with a harmonic mean of 13.2."]}, "run_times": {"this_property": ["r²SCAN single point with band energies (10 atoms, 256 k-points, bands at 50 k-points): 20 s on 4 vCPUs (AMD EPYC).", "r²SCAN single point with band energies, 6 runs (10 atoms, 256 k-points): from 13 s (bands at 105 k-points) to 27 s (bands at 654 k-points) on 16 vCPUs, summing to 2.1 min.", "BoltzTraP2, band interpolation and Boltzmann transport, 4 runs (10 atoms, 6 bands): from 6 s (50 irreducible k-points) to 11 s (654 irreducible k-points) on 4 vCPUs (AMD EPYC), summing to 36 s.", "Together these used 37 vCPU-minutes."]}}